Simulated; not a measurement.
{"formula": "Cs2Tl3NpO6", "space_group": "C2/m", "property": "relaxed structure and formation energy", "method": {"name": "r²SCAN", "program": "dft", "known_error": "On compounds of Pa to Cm in our tests, with or without rVV10, it missed over 50 measured formation enthalpies by 0.07 to 0.08 eV per atom and 147 volumes by 2.2% on average."}, "notes": ["A learned potential took the relaxation's first steps, and DFT finished it. No distortion of lower symmetry was looked for, except any that an order of spins or orbitals brings, so the crystal may be unstable against one.", "The values with spin–orbit coupling rest on a further run, with no atom moved. All the others leave it out. With Pa to Cm we haven't tested the coupling's effect on the formation energy against measurement, and it can differ much between functionals and between programs.", "The hull is built from a list of measured and predicted phases of these elements, in the same method. Most of those were relaxed by a learned potential and then loosely by DFT, which in a few left the potential's cell as it was.", "In our tests the cohesive energies of Th to Cm missed by up to 1 eV per atom.", "Without spin–orbit coupling, which lowers free atoms of Tl, Pb, Bi and Po, the cohesive energy is too high.", "A label such as Tl1 counts that element's sites, in the structure's order.", "The formation energy is relative to bcc Cs, hcp Tl, α-Np and O₂ molecules.", "Our list of phases has no other structure of this formula, so none was compared.", "Neptunium has no stable isotope, so this crystal is radioactive.", "Where empty 5f levels set the gap, that in r²SCAN can be far narrower than a hybrid functional's, and we haven't tested it against measurement.", "With spin–orbit coupling a gap in r²SCAN is usually too narrow, so it needn't be nearer the real one than the gap without."], "values": {"formation_energy_eV_per_atom": -1.806, "energy_above_hull_meV_per_atom": 65, "cohesive_energy_eV_per_atom": 4.22, "band_gap_eV": 1.08, "gap_is_direct": true, "least_direct_gap_eV": 1.08, "density_g_per_cm3": 7.49, "volume_Å3_per_atom": 22.4, "magnetic_order": "none", "formation_energy_with_spin_orbit_eV_per_atom": -1.801, "band_gap_with_spin_orbit_eV": 0.95, "least_direct_gap_with_spin_orbit_eV": 0.95, "dimensions_of_bonding": 3, "is_polar": false, "nearest_neighbours_Å": {"Np–O": 1.96, "Tl–O": 2.44, "Cs–O": 2.96}, "neighbours": {"Cs": "6 O (2 at 2.96, 2 at 3.13 and 2 at 3.24 Å)", "Tl1": "6 O (4 at 2.80 and 2 at 3.30 Å)", "Tl2": "4 O (2 at 2.44 and 2 at 2.77 Å, the nearest two 86° apart) [TlO₄, all to one side, with angles of 68, 86, 100 and 163°]", "Np": "6 O (4 at 1.96 and 2 at 2.19 Å) [NpO₆ octahedron, uneven bonds]", "O1": "1 Np at 2.19 Å, 3 Tl (2 at 2.44 and 1 at 3.30 Å) and 2 Cs at 3.24 Å", "O2": "1 Np at 1.96 Å, 2 Tl at 2.77 and 2.80 Å and 2 Cs at 2.96 and 3.13 Å"}, "shortest_distances_of_other_pairs_Å": {"Tl–Tl": 3.57, "Tl–Np": 3.64, "Cs–Tl": 3.86, "Cs–Cs": 3.97}, "lowest_mixture_of_other_formulas": [{"formula": "Cs2NpO4", "space_group": "I4/mmm", "share_of_atoms": 0.583, "formation_energy_eV_per_atom": -2.701, "structure_is_from": "the Materials Project"}, {"formula": "Tl4O3", "space_group": "P2_1/m", "share_of_atoms": 0.292, "formation_energy_eV_per_atom": -0.727, "structure_is_from": "the Materials Project"}, {"formula": "Tl2O", "space_group": "R-3m", "share_of_atoms": 0.125, "formation_energy_eV_per_atom": -0.664, "structure_is_from": "the Materials Project"}], "energy_above_that_mixture_meV_per_atom": 65}, "structure": {"cell": {"a": 6.971, "b": 12.911, "c": 6.358, "beta": 110.04}, "sites": [["Cs", "4g", 0, 0.1762, 0], ["Tl", "2c", 0, 0, 0.5], ["Tl", "4h", 0, 0.3619, 0.5], ["Np", "2b", 0, 0.5, 0], ["O", "4i", 0.3354, 0, 0.2382], ["O", "8j", 0.1823, 0.3935, 0.1806]], "relaxed_in": "r²SCAN", "before_relaxation": {"source": "a calculated one from the Alexandria database", "space_group": "C2/m", "cell": {"a": 7.036, "b": 13.123, "c": 6.471, "beta": 110.09}, "sites": [["Cs", "4g", 0, 0.1762, 0], ["Tl", "2c", 0, 0, 0.5], ["Tl", "4h", 0, 0.3639, 0.5], ["Np", "2b", 0, 0.5, 0], ["O", "4i", 0.3348, 0, 0.2306], ["O", "8j", 0.1829, 0.3935, 0.1807]]}}, "notes_on_the_results": {"notes": ["Through its 6 O, Tl1 shares edges with 4 Tl and 2 Np, and corners with 2 Np. Through its 4 O, Tl2 shares edges with 3 Tl and 2 Np. Through its 6 O, Np shares edges with 6 Tl, and corners with 2 Tl. That count leaves out Cs.", "No moments survive from a start with parallel spins.", "The band gap is direct, at Γ. The conduction bands are as low at the zone-boundary point k = (0.5, 0.5, 0), to within 0.01 eV. Here k is in the reciprocal axes of the conventional cell."]}, "run_times": {"relaxation_and_ground_state": ["The learned potential PET-OMat, first guess at the structure, which DFT may not use (12 atoms): 7 s on 4 vCPUs (Intel Xeon).", "r²SCAN single point, 3 runs (12 atoms): from 12 s (3×3×3 k-mesh) to 52 s (36 k-points, spin-polarised) on 4 vCPUs (Intel Xeon), summing to 1.7 min.", "r²SCAN single point (12 atoms, 36 k-points, spin-polarised): 32 s on 16 vCPUs (AMD EPYC).", "r²SCAN relaxation (12 atoms, 36 k-points, 7 steps): 92 s on 4 vCPUs (Intel Xeon).", "r²SCAN single point with band energies (12 atoms, 36 k-points, bands at 65 k-points): 10 s on 16 vCPUs (Intel Xeon).", "r²SCAN single point with band energies (12 atoms, 36 k-points, bands at 23 k-points): 24 s on 4 vCPUs (Intel Xeon).", "r²SCAN+SOC single point with band energies, 2 runs (12 atoms, 3×3×3 k-mesh): 27 s (bands at 10 k-points) and 2.4 min (with a search for the band edges over many further k-points) on 16 vCPUs.", "Together these used 72 vCPU-minutes."]}}